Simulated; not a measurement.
{"formula": "MgPd4Cu3", "space_group": "P4/mmm", "property": "Bader charges", "method": {"name": "r²SCAN, with Bader's analysis of the density", "program": "our DFT code", "known_error": "In our tests on over 100 crystals, our DFT code's and VASP's mean charges of an element differed by 0.01 e in the median, and by about 0.3 e at most, in perchlorates, where our DFT code's match a calculation with all the electrons."}, "notes": ["Sites are numbered by element in the order of the structure's list, and are given only where an element's atoms differ by 0.05 e or more.", "A Bader charge is not an oxidation state: in a salt it's usually smaller, and in an alloy it also counts how the atoms share the space.", "Our own script averages the atoms' charges, and gives any maximum of the density on a bond between two like atoms of a non-metal or metalloid to those atoms.", "Electrons between the atoms, as in an electride, count as an atom's unless the density has a maximum there."], "values": {"mean_charges_e": {"Mg": 1.6, "Pd": -0.54, "Cu": 0.18}, "charges_of_unlike_sites_e": {"Cu1": 0.19, "Cu2": 0.11, "Cu3": 0.24}, "mean_basin_volumes_Å3": {"Mg": 5.1, "Pd": 17.5, "Cu": 11.5}}, "structure": {"cell": {"a": 4.26, "c": 6.037}, "sites": [["Mg", "1a", 0, 0, 0], ["Pd", "4i", 0, 0.5, 0.256], ["Cu", "1b", 0, 0, 0.5], ["Cu", "1c", 0.5, 0.5, 0], ["Cu", "1d", 0.5, 0.5, 0.5]], "relaxed_in": "r²SCAN", "starting_structure": "a calculated one from the Alexandria database"}, "ground_state": {"method": "r²SCAN", "program": "our DFT code", "energy_above_hull_meV_per_atom": 2, "magnetic_order": "none"}, "run_times": {"this_property": ["Our DFT code, r²SCAN single point with Bader charges (8 atoms, 768 k-points): 23 s on 4 vCPUs (AMD EPYC)."]}}